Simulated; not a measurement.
{"formula": "Fe5Ir", "space_group": "Cmmm", "property": "phonon-limited electrical resistivity", "method": {"name": "Harmonic phonons and their coupling to each spin's electrons by linear response in PBEsol, without spin–orbit coupling, and then the Boltzmann equation with the spins held in the ground state's order, whose result our own script scales to the converged plasma energies", "program": "dft", "known_error": "It leaves out magnons and disorder of the spins, and in our tests it gave 0.24 to 0.79 times the measured resistivities of seven magnets that are ordered at 300 K, and Fe's current a polarisation of 21%, against 77% measured in a film (arXiv:2412.20531)."}, "notes": ["Its metals are perfectly ordered here, and a real alloy of them may not be. The resistivity is the ordered model's. Scattering by disorder is left out, and can far outweigh the phonons', so the disordered alloy's may be many times higher.", "The mesh of phonons stands for a supercell 12 Å wide.", "The resistivity that is given without an axis is the inverse of the conductivity's mean over directions, any mean free path is a mean too, and each plasma energy a root mean square.", "Magnons and disorder of the spins are left out. They add to the resistivity and mix the two spins' currents, the more so the nearer the ordering temperature is, which isn't calculated here. Spin–orbit coupling, which mixes the spins, is left out too, and may matter with Ir.", "A magnet's phonons are interpolated plainly, with no correction from the mesh for the Fermi surface, which can put λ a fifth or more off.", "These numbers are for spins that are held in order, which can itself make directions differ. If the real crystal orders only below 300 K, or not at all, then at 300 K its current isn't polarised, and any disordered moments may scatter more than the phonons do.", "It's in PBEsol since we don't run r²SCAN's linear response on magnets.", "The remaining notes are on the crystal's structure and ground state.", "r²SCAN puts the magnetic metals Cr, Fe and Co too low in energy beside many of their compounds, so one that has been made can seem unstable, most of all where that element is among its competing phases.", "The magnetic orders were compared without spin–orbit coupling, which is strong on Ir, and can change which is lowest.", "r²SCAN can give a metal moments that are too large, or that the real one lacks, and can choose the wrong order."], "caution": "Some of these results are doubtful; see the notes after them.", "values": {"resistivity_300K_microohm_cm": 11, "resistivity_by_axis_300K_microohm_cm": {"a": 11, "b": 12, "c": 12}, "current_weighted_mean_free_path_300K_nm": 7.4, "currents_spin_polarisation_towards_the_majority_percent": 20, "largest_size_of_that_polarisation_along_any_direction_percent": 25, "carriers_by_spin": {"majority": {"plasma_energy_eV": 4.2, "states_at_fermi_level_per_eV_per_atom": 0.64, "electron_phonon_coupling_lambda": 0.28, "transport_electron_phonon_coupling": 0.31}, "minority": {"plasma_energy_eV": 3.6, "states_at_fermi_level_per_eV_per_atom": 0.35, "electron_phonon_coupling_lambda": 0.34, "transport_electron_phonon_coupling": 0.35}}}, "structure": {"cell": {"a": 4.121, "b": 8.767, "c": 4.106}, "sites": [["Fe", "2a", 0, 0, 0], ["Fe", "4i", 0, 0.3301, 0], ["Fe", "4j", 0, 0.168, 0.5], ["Ir", "2c", 0.5, 0, 0.5]], "relaxed_in": "r²SCAN", "starting_structure": "a calculated one from the Alexandria database"}, "ground_state": {"method": "r²SCAN", "program": "dft", "energy_above_hull_meV_per_atom": 2, "magnetic_order": "ferromagnetic"}, "notes_on_the_results": {"notes": ["The values aren't for the structure given, but for the one to which it relaxes again in PBEsol, where its volume is 4.7% smaller. The moments within its atoms' spheres are 15% below the ground state's, and its net moment is 12.93 μB per formula unit, against the ground state's 14.63.", "The current is shared between the spins by Ziman's formula, as if only phonons scattered, and no collision flipped a spin. Its polarisation is then +20% in the mean over directions, and runs from +12% to +25% with the direction.", "Any mean free path isn't scaled to the converged plasma energies, and its convergence wasn't checked. With an eighth of the points on the mesh for the Fermi surface, the resistivity differs by up to 1%. For any spin that carries much of the current, the full mesh's density of states is within 3% of the converged one. The phonons' own mesh wasn't refined. The phonons were calculated directly at none of the wavevectors that would double the primitive cell, so an instability there could be missed."]}, "run_times": {"this_property": ["PBEsol single point, 2 runs (6 atoms, spin-polarised): 6 s (128 k-points) and 18 s (1,152 k-points) on 4 vCPUs (AMD EPYC).", "PBEsol relaxation (6 atoms, 504 k-points, spin-polarised, 6 steps): 18 s on 4 vCPUs (AMD EPYC).", "PBEsol DFPT electron–phonon coupling with its ground state and Boltzmann resistivity (6 atoms, 9×9×9 k-mesh, 3×3×3 q-mesh, 20×20×20 fine k- and q-mesh, spin-polarised): 46 min on 60 vCPUs (Intel Xeon).", "Together these used 46 vCPU-hours."]}}